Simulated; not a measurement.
{"fragment": "N2", "formula": "N2", "covered_by": "N(CH3)2*, 5 in the cell, or 4.5 a nm²", "face": "Mo(110)", "about": "Part of a network of reactions for the thermal atomic layer deposition of Mo on itself. The slab was cut from the crystal at rev-vdW-DF2's lattice (a = 3.149 Å), and is 6.7 Å thick, with its lowest 50% of atoms held. In rev-vdW-DF2's tests of this slab with Cl, CO and an adatom, a finer k-mesh than the energies' moved an energy of adsorption by up to 0.03 eV (1.5%), a wider cell (where the site was the same) by 0.02 eV (0.8%), and more held layers by 0.02 eV (0.9%), where the percentages are of those energies' mean size. ", "method": "Plane-wave PAW DFT in our DFT code. rev-vdW-DF2 made the structures and vibrations, from starts that learned potentials proposed, and r²SCAN+rVV10, optB88-vdW and RPBE are single points on those structures. optB88-vdW is close kin to rev-vdW-DF2, so their agreement shows little. RPBE has no dispersion, so it binds large fragments too weakly, to the slab and to each other. A star marks what is adsorbed. Energies are electronic, with no zero-point energy unless they say so. PET-MAD ran with D3 dispersion. The slab is Mo64, with its lowest 32 atoms held, in a cell of 1.12 nm² by 22.5 Å, with a dipole correction. Its k-mesh is 2×2 shifted for structures and 3×3 for energies, which are extrapolated from a Gaussian smearing of 0.2 eV. Each energy had a search for lower electronic states. rev-vdW-DF2's also tested for a magnet, and the other methods have spin only where it found one. In a bond or a structure the slab's atoms are marked (s) and the layer's (l), and z is from the slab's highest atom under the layer alone. Atoms count as bonded within 1.22 times the sum of their covalent radii plus 0.1 Å, and hollows of different stacking aren't told apart. Wavenumbers are with the slab held still, so by the reduced mass the stretch of a bond to one of its atoms is too low, by up to about half where that atom is much the lighter. The layer is held still too, so the stretch of a heavy atom's bond to one of its light atoms can be several times too low. The layer's copies are spectators, and whatever the equation names is added to them. Every structure has that same count, which stay whole on the slab but are arranged anew, and its energy is taken against the layer alone, as its own search arranged it, which needn't be the lowest way. What is added can squeeze the spectators into the rest of a small cell, which can cost more than on a wide face at this coverage. Only a metal atom that is added, bare or in a complex, may bond to spectators, and not if one of its ligands is their like. Any other bond to one counts as another species, and so as another step. Whether such a layer would form, or last at a process's temperature, isn't tested here.", "the_layer_alone_in_rev-vdW-DF2": {"copies_by_their_bonds": {"N to 2 Mo": 3, "H to 1 Mo; N to 2 Mo": 2}}, "known_errors": ["Against 9 binding energies of H, O and small molecules on Ru, Rh and Ir, derived from measurements, the mean absolute error was 0.33 eV (29% of the mean size) in rev-vdW-DF2, 0.49 (43%) in r²SCAN+rVV10, 0.33 (29%) in optB88-vdW and 0.29 (25%) in RPBE. In rev-vdW-DF2, all of them were too strong. RPBE's error is mostly that of NH₃ and two alkanes, which it binds too weakly or not at all. In rev-vdW-DF2, 7 differences between them of over 0.2 eV (0.61 on average) were 25% off, and 100% had the right sign. So rev-vdW-DF2 missed our pass mark (0.2 eV and 25%, with differences under 50% off and 85% right in sign). Trends between faces are barely tested. No measured case had a halogen, a precursor or a large ligand, or was on Mo or a compound.", "That check is of clean faces. Among spectators only two values were checked, water's binding among O on Ru and CO's barrier to burning among O on Rh (with 0.44 of a layer, against the measured 0.5), and the mean absolute error was 0.18 eV (20% of the mean size) in rev-vdW-DF2, 0.33 (37%) in r²SCAN+rVV10, 0.18 (21%) in optB88-vdW and 0.27 (30%) in RPBE. These are too few for a pass.", "A lower arrangement may exist. A fragment that is no step's reactant has seldom had such a start.", "Of 161 random states and tops on covered faces, a search twice as long from another seed found one lower by over 0.1 eV for 29 (18%), by 1.12 eV at most, and only a higher one for 25. It found one for 1 of the 2 that had none.", "In 14 random cases with no spin in the narrower cells, VASP's r²SCAN+rVV10 gave the saddles' heights over their two ends within 0.008 eV of this program's on average (1.0% of their mean size), and 0.04 eV at worst."], "search": "The learned potential PET-MAD relaxed 72 starts, and then 32 changes to the lowest. Some were set aside, as a spectator rose out of contact with the slab (1 start). Another learned potential relaxed the lowest again. DFT relaxed 4 of the proposed structures.", "reaction": "N2(g) → N2*", "its_energy_eV": {"covered": {"rev-vdW-DF2": -1.25, "r²SCAN+rVV10": -1.49, "optB88-vdW": -1.13, "RPBE": -0.18, "range": "1.31 eV, 129% of their mean size (0.36 eV without RPBE)", "signs": "agree"}, "clean": {"rev-vdW-DF2": -1.61, "r²SCAN+rVV10": -1.8, "optB88-vdW": -1.5, "RPBE": -0.78}}, "rise_from_the_clean_face_eV": {"rev-vdW-DF2": 0.35, "r²SCAN+rVV10": 0.31, "optB88-vdW": 0.37, "RPBE": 0.6, "range": "0.29 eV, 71% of their mean size (0.06 eV without RPBE)", "signs": "agree"}, "in_rev-vdW-DF2": {"bonded": "N to 3 Mo (×2)", "bonded_on_the_clean_face": "N to 3 Mo (×2)", "bonds_to_the_slab_Å": {"N1–Mo(s)": [2.03, 2.13, 2.14], "N2–Mo(s)": [2.15, 2.32, 2.33]}, "own_bonds_Å": {"N1–N2": 1.32}, "bader_charge_e": -1.44, "bader_charges_e": {"N1": -0.79, "N2": -0.65}, "work_function_eV": {"the_layer_alone": 3.08, "with_it": 3.2}, "wavenumbers_cm-1": "230 313 340 375 404 1108", "to_the_nearest_spectators_Å": ["N2–H(l) 2.43", "N2–H(l) 2.43", "N2–N(l) 2.92"], "structure_Å": "N1 0.00 0.00 0.96; N2 -1.06 0.74 1.24; Mo(s) -1.42 -0.90 -0.36; Mo(s) 1.39 -1.01 -0.12; Mo(s) 0.39 1.63 -0.36; Mo(s) -2.33 1.71 -0.19; H(l) 0.57 2.40 1.93; H(l) -2.02 -1.37 1.96; N(l) -2.88 2.99 1.55"}, "run_times": ["a search for a fragment's layers with the learned potential PET-MAD (136 atoms): 2,316 s on 16 vCPUs (AMD EPYC).", "anneals by molecular dynamics, and relaxations with a learned potential, and not DFT (109 atoms): 113 s on one shared H100.", "relaxations with a learned potential, and not DFT, 2 runs (109 to 111 atoms): 2 s each on one shared H100.", "rev-vdW-DF2 relaxation of a slab in our DFT code, 9 runs (109 to 111 atoms): 74 to 232 s each on 16 vCPUs (AMD EPYC, Intel Xeon).", "rev-vdW-DF2 single point on a slab in our DFT code, with a search for lower electronic states, 4 runs (109 to 111 atoms): 26 to 449 s each on 16 vCPUs (AMD EPYC, Intel Xeon).", "a search for a fragment's poses with the learned potential PET-MAD (66 atoms): 85 s on 16 vCPUs (AMD EPYC).", "a search for a fragment's poses among spectators with the learned potential PET-MAD (111 atoms): 355 s on 16 vCPUs (Intel Xeon).", "r²SCAN+rVV10 single point on a slab in our DFT code, with a search for lower electronic states, 2 runs (109 to 111 atoms): 159 to 210 s each on 16 vCPUs (AMD EPYC, Intel Xeon).", "optB88-vdW single point on a slab in our DFT code, with a search for lower electronic states, 2 runs (109 to 111 atoms): 46 to 394 s each on 16 vCPUs (AMD EPYC, Intel Xeon).", "RPBE single point on a slab in our DFT code, with a search for lower electronic states, 2 runs (109 to 111 atoms): 39 to 58 s each on 16 vCPUs (AMD EPYC).", "rev-vdW-DF2 force constants of an adsorbate by finite differences in our DFT code (111 atoms): 627 s on 16 vCPUs (Intel Xeon)."]}